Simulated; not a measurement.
{"formula": "TlSnVBr6", "space_group": "P312", "property": "effective masses", "method": {"name": "r²SCAN+U+rVV10 without spin–orbit coupling or phonons, as the bare bands' conductivity masses, averaged over each edge's carriers at 300 K", "program": "The DFT code and BoltzTraP2 26.3.1"}, "notes": ["A carrier's mass is the harmonic mean over directions.", "The distance to the next band is the least at one k-point, among the states within 0.1 eV of the edge.", "Spin–orbit coupling on its heavy atoms can change the masses markedly.", "The moments are held in their order, which a real crystal may have lost at 300 K. Another order, even of nearly the same energy, can halve or double a heavy mass.", "These masses can depend strongly on the U, and with the same U two codes differed by a quarter in one of our tests. Real carriers in such a crystal may hop as small polarons, which are left out.", "The remaining notes are on the crystal's structure and ground state.", "In our tests on five chlorides and bromides, the gap in r²SCAN with a U was up to 1.5 eV too narrow.", "r²SCAN+U+rVV10 can choose the wrong magnetic order, or give one to a crystal that really has none."], "caution": "Some of these results are doubtful; see the notes after them.", "structure": {"cell": {"a": 7.047, "c": 6.931}, "sites": [["Tl", "1a", 0, 0, 0], ["Sn", "1d", "1/3", "2/3", 0.5], ["V", "1f", "2/3", "1/3", 0.5], ["Br", "6l", 0.3789, 0.022, 0.7211]], "relaxed_in": "r²SCAN+U+rVV10 (U = 1 eV on V)", "starting_structure": "a calculated one from the Alexandria database"}, "values": {"electron_mass_mₑ": 7.1, "electron_masses_by_direction_mₑ": {"in the ab plane": 5.1, "along c": 38}, "electron_density_of_states_mass_mₑ": 6.9, "effective_density_of_conduction_states_at_300_K_per_cm3": 4.6e+20, "distance_to_the_next_conduction_band_of_its_spin_eV": 2.19, "hole_mass_mₑ": 11, "hole_masses_by_direction_mₑ": {"in the ab plane": 8.3, "along c": 38}, "hole_density_of_states_mass_mₑ": 12, "effective_density_of_valence_states_at_300_K_per_cm3": 1e+21, "distance_to_the_next_valence_band_of_its_spin_eV": 0.1}, "ground_state": {"method": "r²SCAN+U+rVV10", "program": "dft", "energy_above_hull_meV_per_atom": 66, "magnetic_order": "antiferromagnetic"}, "notes_on_the_results": {"notes": ["The gap of these bands, 0.54 eV, is well under HSE06's, 0.91, but HSE06 can overstate the gaps of such compounds, so either may be the nearer.", "The real crystal may be a metal, without these band edges.", "The magnetic cell is twice as large as the crystal's primitive cell. That folds the bands, so the next band can be the same one, brought from another wavevector."], "on_the_method": {"known_error": "We have no test on magnets or on bands as narrow as its electrons' and holes', whose masses depend strongly on the functional and the U, and whose real carriers often hop as small polarons."}}, "run_times": {"this_property": ["r²SCAN+U+rVV10 single point with band energies, 5 runs (18 atoms, 75 k-points, spin-polarised): from 19 s (bands at 2 k-points) to 4.4 min (bands at 320 k-points) on 16 vCPUs (Intel Xeon), summing to 10 min.", "BoltzTraP2, band interpolation and Boltzmann transport (18 atoms, 10 bands, 82 irreducible k-points): 3 s on 4 vCPUs (AMD EPYC).", "Together these used 2.8 vCPU-hours."]}}